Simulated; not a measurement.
{"formula": "GdRu2", "space_group": "P6_3/mmc", "property": "relaxed structure and ground state", "method": {"name": "r²SCAN0", "program": "dft", "in_general": "The crystal is relaxed with density functional theory in a plane-wave PAW code, using r²SCAN0, a hybrid of r²SCAN with a quarter of exact exchange, with spin. DFT starts from a learned potential's guess (PET-MAD or PET-OMat) where that lies near the starting structure, and from the starting structure too where the guess goes far. A few collinear magnetic orders are tried wherever a moment survives, and the relaxation keeps the starting symmetry unless such an order lowers it. All this is at 0 K, for perfectly ordered crystals, without zero-point energy, spin–orbit coupling, a Hubbard U or long-range dispersion forces. Here r²SCAN relaxes each crystal first and searches its magnetic orders. r²SCAN0 then relaxes it again on a coarser k-mesh, and its energy is corrected to the usual mesh by the change that r²SCAN shows between the two. In HSE06, where we tested it, that leaves an error of about 2 meV per atom in an insulator, and up to 20 in a metal. Where both functionals give a crystal no moments and a gap of over 0.15 eV, and r²SCAN shows that the coarser mesh displaces its structure, that is corrected in the same way.", "caveats": ["In a magnetic alloy or element, r²SCAN0 has several states of the d orbitals, and one of lower symmetry may lie below this one. In our tests in HSE06 one did in four of eight such metals, by 0.04 to 0.21 eV per atom."]}, "notes": ["In a magnetic alloy or element, r²SCAN0 has several states of the d orbitals, and one of lower symmetry may lie below this one. In our tests in HSE06 one did in four of eight such metals, by 0.04 to 0.21 eV per atom.", "r²SCAN0 began from r²SCAN's result, and ran on a coarser k-mesh. Its energy is corrected to the usual mesh by the change that r²SCAN shows between the two, which in a metal leaves it uncertain by 5 to 20 meV per atom."], "structure": {"cell": {"a": 5.255, "c": 9.054}, "sites": [["Gd", "4f", "1/3", "2/3", 0.0623], ["Ru", "2a", 0, 0, 0], ["Ru", "6h", 0.8348, 0.6696, 0.25]], "relaxed_in": "r²SCAN0", "starting_structure": "a calculated one from the Open Quantum Materials Database", "before_relaxation": {"space_group": "P6_3/mmc", "cell": {"a": 5.271, "c": 8.945}, "sites": [["Gd", "4f", "1/3", "2/3", 0.0667], ["Ru", "2a", 0, 0, 0], ["Ru", "6h", 0.8298, 0.6596, 0.25]]}}, "values": {"volume_Å3_per_atom": 18.04, "density_g_per_cm3": 11.02, "formation_energy_eV_per_atom": -0.351, "band_gap_eV": 0.0, "magnetic_order": "ferrimagnetic", "net_spin_moment_μB_per_formula_unit": 5.59, "largest_atomic_spin_moment_μB": 7.36}, "notes_on_the_results": {"notes": ["Relaxed GdRu₂: space group P6_3/mmc, 12 atoms in the primitive cell, 18.04 Å³ per atom, 11.02 g/cm³", "Neighbours: Gd has 12 Ru (3 at 3.09, 6 at 3.13 and 3 at 3.22 Å) and 4 Gd (3 at 3.24 and 1 at 3.40 Å). Ru1 has 6 Ru at 2.72 Å and 6 Gd at 3.09 Å [icosahedron]. Ru2 has 6 Ru (2 at 2.60, 2 at 2.65 and 2 at 2.72 Å) and 6 Gd (4 at 3.13 and 2 at 3.22 Å) [icosahedron].", "Formation energy: −0.351 eV per atom, from hcp Gd (space group P6_3/mmc, antiferromagnetic in the lowest state that our search found in r²SCAN0, unlike the real metal) and hcp Ru (space group P6_3/mmc).", "Magnetism: ferrimagnetic, with a net moment of 5.59 μB per formula unit (μ₀M = 1.204 T). Spins are parallel out to 2.72 Å, and opposed in all of the Gd–Ru1 pairs at 3.09 Å and in all of the Gd–Ru2 pairs at 3.13 Å. The moments within atomic spheres, whose radii are about 0.4 of each atom's shortest bond and so grow with it, are Gd 7.36, Ru1 −0.73, Ru2 −1.27 μB. This order is the lowest that a search in r²SCAN found from 47 collinear starts.", "r²SCAN had relaxed the crystal to 17.90 Å³ per atom.", "Band gap (r²SCAN0): none, so it is a metal."]}, "run_times": {"this_calculation": ["r²SCAN single point, 14 runs (12 atoms, spin-polarised): from 40 s to 3.8 min (both of those: 196 k-points, light settings) on 4 vCPUs (AMD EPYC), summing to 31 min.", "r²SCAN single point, 12 runs (12 atoms, 196 k-points, spin-polarised, light settings): 31 s to 1.8 min each on 16 vCPUs (AMD EPYC), summing to 13 min.", "r²SCAN relaxation, 2 runs (12 atoms, 245 k-points, spin-polarised, 5 steps): 17 to 34 s each on 16 vCPUs (AMD EPYC).", "r²SCAN single point, 14 runs (12 atoms, spin-polarised): from 12 s (75 k-points) to 76 s (196 k-points, light settings) on 4 vCPUs (AMD EPYC), summing to 9.7 min.", "r²SCAN single point, 12 runs (12 atoms, spin-polarised): from 19 s to 51 s (both of those: 196 k-points, light settings) on 16 vCPUs, summing to 6.4 min.", "r²SCAN0 single point, 2 runs (12 atoms, 75 k-points, spin-polarised): 7.4 to 8.8 min each on 16 vCPUs.", "PBEsol+U single point, 2 runs (12 atoms, 18 k-points, spin-polarised): 7 to 9 s each on 4 vCPUs (AMD EPYC).", "PBEsol+U search for the lowest filling of the orbitals (12 atoms, 18 k-points, spin-polarised, light settings): 26 s on 4 vCPUs (AMD EPYC).", "r²SCAN0 relaxation (12 atoms, 75 k-points, spin-polarised, 6 steps): 12 min on 16 vCPUs (AMD EPYC).", "Together these used 16 vCPU-hours."]}}